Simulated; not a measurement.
{"formula": "ScGa2Al6", "space_group": "C2/m", "property": "Bader charges", "method": {"name": "r²SCAN, with Bader's analysis of the density", "program": "our DFT code", "known_error": "In our tests on over 100 crystals, our DFT code's and VASP's mean charges of an element differed by 0.01 e in the median, and by about 0.3 e at most, in perchlorates, where our DFT code's match a calculation with all the electrons."}, "notes": ["Sites are numbered by element in the order of the structure's list, and are given only where an element's atoms differ by 0.05 e or more.", "A Bader charge is not an oxidation state: in a salt it's usually smaller, and in an alloy it also counts how the atoms share the space.", "Our own script averages the atoms' charges, and gives any maximum of the density on a bond between two like atoms of a non-metal or metalloid to those atoms.", "Electrons between the atoms, as in an electride, count as an atom's unless the density has a maximum there."], "values": {"mean_charges_e": {"Sc": 1.34, "Ga": -0.93, "Al": 0.09}, "charges_of_unlike_sites_e": {"Al1": 0.29, "Al2": -0.06, "Al3": 0.03}, "mean_basin_volumes_Å3": {"Sc": 11.5, "Ga": 21.0, "Al": 16.3}}, "structure": {"cell": {"a": 13.043, "b": 3.938, "c": 6.274, "beta": 110.32}, "sites": [["Sc", "2a", 0, 0, 0], ["Ga", "4i", 0.441, 0, 0.6591], ["Al", "4i", 0.1132, 0, 0.66], ["Al", "4i", 0.2261, 0, 0.3298], ["Al", "4i", 0.3304, 0, 0.9968]], "relaxed_in": "r²SCAN", "starting_structure": "a calculated one from the Alexandria database"}, "ground_state": {"method": "r²SCAN", "program": "our DFT code", "energy_above_hull_meV_per_atom": 99, "magnetic_order": "none"}, "run_times": {"this_property": ["Our DFT code, r²SCAN single point with Bader charges (9 atoms, 648 k-points): 12 s on 16 vCPUs (Intel Xeon)."]}}